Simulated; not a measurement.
{"material": "MgPd3", "structure_type": "space group Pm-3m", "space_group": "Pm-3m (221)", "method": "Plane-wave PAW DFT, on a perfect, fully ordered crystal. r²SCAN, PBEsol and RPBE each relaxed it at 0 K within its space group, and searched its primitive cell for a lower electronic or magnetic state. Each keeps its own lattice. The main method is r²SCAN, whose lattice and moments any further method takes, with no such search. Spin–orbit coupling is left out unless it's named. The linearised Boltzmann equation was solved with harmonic phonons and their couplings from density-functional perturbation theory. It leaves out thermal expansion, anharmonicity, defects, and scattering by other electrons or by spins. A mean resistivity is that of the mean conductivity. A mean free path is the Fermi surface's ρλ over the resistivity, unless it's weighted by the current.", "lab_check": "This method missed its lab check. At room temperature the main method differed from the measured phonon-limited resistivities of 10 compounds by a factor of 1.6 on average (7 too low). Studies of one compound can differ by 70%. It differed from 16 less certain values, most of which include defects' resistance, by a factor of 1.9 on average (15 too low).", "conventional_cell_by_method": {"r²SCAN": {"a_A": 3.9314}, "PBEsol": {"a_A": 3.9062}, "RPBE": {"a_A": 4.0096}}, "primitive_cell_in_r²SCAN": {"vectors_A": [[3.9314, 0.0, 0.0], [0.0, 3.9314, 0.0], [0.0, 0.0, 3.9314]], "fractional_sites": [["Mg", 0.0, 0.0, 0.0], ["Pd", 0.0, 0.5, 0.5], ["Pd", 0.5, 0.0, 0.5], ["Pd", 0.5, 0.5, 0.0]]}, "by_method": {"r²SCAN": {"resistivity_uohm_cm": {"295 K": 8.29, "373 K": 10.6, "673 K": 18.8}, "at_295_K": {"mean_free_path_nm": 9.9, "current_weighted_mean_free_path_nm": 14.5}, "on_the_0_K_Fermi_surface": {"electron_phonon_coupling": 0.281, "transport_coupling": 0.294, "log_mean_phonon_meV": 11.7, "squared_plasma_energy_eV2": 36.9}}, "PBEsol": {"resistivity_uohm_cm": {"295 K": 9.0, "373 K": 11.5, "673 K": 20.4}, "at_295_K": {"mean_free_path_nm": 8.36, "current_weighted_mean_free_path_nm": 12.1}, "on_the_0_K_Fermi_surface": {"electron_phonon_coupling": 0.286, "transport_coupling": 0.303, "log_mean_phonon_meV": 12.9, "squared_plasma_energy_eV2": 35.9}}, "RPBE": {"resistivity_uohm_cm": {"295 K": 9.36, "373 K": 11.9, "673 K": 20.9}, "at_295_K": {"mean_free_path_nm": 9.05, "current_weighted_mean_free_path_nm": 13.2}, "on_the_0_K_Fermi_surface": {"electron_phonon_coupling": 0.266, "transport_coupling": 0.291, "log_mean_phonon_meV": 11.0, "squared_plasma_energy_eV2": 32.3}}, "r²SCAN with spin–orbit coupling": {"resistivity_uohm_cm": {"295 K": 8.96, "373 K": 11.4, "673 K": 20.4}, "at_295_K": {"mean_free_path_nm": 9.41, "current_weighted_mean_free_path_nm": 13.6}, "on_the_0_K_Fermi_surface": {"electron_phonon_coupling": 0.28, "transport_coupling": 0.291, "log_mean_phonon_meV": 11.7, "squared_plasma_energy_eV2": 34.1}}}, "mean_resistivity_at_295_K": {"range_across_methods_as_percent_of_their_mean": 12.0, "over_copper's_in_the_same_functional": {"r²SCAN": 5.0, "PBEsol": 5.55, "RPBE": 5.02, "r²SCAN with spin–orbit coupling": 5.4}}, "convergence_in_r²SCAN_at_295_K": {"meshes": {"electrons": [16, 16, 16], "phonons": [4, 4, 4], "scattering": [16, 16, 16]}, "compared_with": "only a scattering mesh of half the divisions", "largest_change_of_the_resistivity_along_an_axis_percent": -0.2}, "run_times": ["r²SCAN relaxation of the crystal, with a search for lower electronic states, in the DFT code (4 atoms): 16 s on 32 vCPUs (AMD EPYC).", "PBEsol relaxation of the crystal, with a search for lower electronic states, in the DFT code (4 atoms): 13 s on 32 vCPUs (AMD EPYC).", "RPBE relaxation of the crystal, with a search for lower electronic states, in the DFT code (4 atoms): 28 s on 32 vCPUs (AMD EPYC).", "r²SCAN phonons and phonon-limited resistivity, in the DFT code, 2 runs (4 atoms): 350 to 418 s each on 32 vCPUs (AMD EPYC).", "PBEsol phonons and phonon-limited resistivity, in the DFT code, 2 runs (4 atoms): 182 to 241 s each on 32 vCPUs (AMD EPYC, Intel Xeon).", "RPBE phonons and phonon-limited resistivity, in the DFT code, 2 runs (4 atoms): 197 to 255 s each on 32 vCPUs (AMD EPYC, Intel Xeon).", "r²SCAN with spin–orbit coupling phonons and phonon-limited resistivity, in the DFT code, 2 runs (4 atoms): 1,039 to 1,327 s each on 32 vCPUs (AMD EPYC)."]}